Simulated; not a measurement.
{"formula": "Cr5Ge3", "space_group": "I4/mcm", "property": "dilute substitutional solute", "of": {"solute": "As"}, "method": {"name": "r²SCAN supercell, relaxed in a fixed cell and corrected for its strain", "program": "dft", "known_error": "In pure non-magnetic metals, plain r²SCAN missed 22 measured heats of solution by 0.13 eV on average and up to 0.5, 32 changes of volume by 0.6 Å³ and up to 3.8, with transition metals' the worst, and 18 bindings with a vacancy by 0.07 eV and up to 0.2, and all three heats at saturation were 0.3 to 0.7 eV too high; no compound was checked; no magnet was checked in this functional."}, "notes": ["One atom of As took the place of one of Ge or Cr in an antiferromagnetic supercell of 48 atoms that repeats every 9.7 Å, and the atoms were relaxed in the fixed cell. Each of four unlike sites was calculated.", "An element's sites are numbered in the order in which the structure lists them.", "The remaining notes are on the crystal's structure and ground state.", "r²SCAN can give a metal moments that are too large, or that the real one lacks, and can choose the wrong order.", "r²SCAN's large moments on Cr made several metals' volumes over 5% too large in our tests."], "caution": "The crystal's structure or ground state is in some doubt; see the notes after the results.", "values": {"replaces": "Ge", "site": ["Ge", "8h", 0.1668, 0.6668, 0], "heat_of_solution_from_its_element_eV": -0.34, "chemical_potential_of_the_replaced_atom_for_that_heat_from_its_element_eV": -0.03, "heat_of_solution_at_saturation_eV": 0.46, "change_of_volume_Å3_per_solute_atom": 2.1}, "structure": {"cell": {"a": 9.737, "c": 4.964}, "sites": [["Cr", "4b", 0, 0.5, 0.25], ["Cr", "16k", 0.0761, 0.2319, 0], ["Ge", "4a", 0, 0, 0.25], ["Ge", "8h", 0.1668, 0.6668, 0]], "relaxed_in": "r²SCAN", "starting_structure": "a calculated one from the Materials Project"}, "ground_state": {"method": "r²SCAN", "program": "dft", "energy_above_hull_meV_per_atom": 0, "magnetic_order": "antiferromagnetic"}, "notes_on_the_results": {"notes": ["Its heat of solution on Ge2 is −0.34 eV, counted from black As (space group Cmce, not its usual form), so dissolving it gives off heat. That is for the growth of the host that favours the solute most, with a chemical potential, counted from the element at 0 K, of −0.03 eV for Ge, in equilibrium with elemental Cr. The heat would be −0.02 eV on Ge1, 1.10 eV on Cr1 and 1.20 eV on Cr2, in the growth that favours each. So those differences needn't be site preferences. The As prefers the site of Ge2 to that of Cr1 by 1.47 eV where the host is grown poorest in Ge, and the site of Ge2 to that of Cr1 by 1.42 eV where it is poorest in Cr. At saturation the heat on Ge2 is 0.46 eV, with chemical potentials, counted from the elements at 0 K, of −0.81 eV for As and −0.03 eV for Ge, in equilibrium with elemental Cr and solid CrAs from the Materials Project. The higher the heat at saturation, the less dissolves.", "With the As on Ge2, relaxing moves the nearest atoms: 10 Cr by 0.02 Å outwards on average. The As ends 0.02 Å off the site, and as nearest neighbours has 10 Cr at 2.54 to 2.95 Å. By the cell's stress and the host's bulk modulus, each atom of As would swell the crystal by 2.1 Å³, or 14% of a mean atom's volume. The As has next to no moment.", "On Ge1 the As would change the volume by +3.9 Å³, and has 2 Ge at 2.52 Å and 8 Cr at 2.65 to 2.73 Å. On Cr1 it would change the volume by +9.8 Å³, ends 0.80 Å off the site, and has 6 Cr at 2.51 to 2.73 Å and 3 Ge at 2.55 to 2.79 Å. On Cr2 it would change the volume by +9.0 Å³, and has 6 Ge at 2.50 to 3.10 Å and 5 Cr at 2.52 to 2.75 Å.", "No site between the atoms was calculated. Each cell was relaxed again after the As had been pushed 0.3 Å off its place, so that no symmetry could hold it. That lowered the cell's energy by 0.24 eV for the lone As on Cr1, and the results above are for that form. A lower form may still have been missed. Zero-point motion and the entropy of vibrations are left out.", "The remaining notes are on the crystal's structure and ground state.", "In its magnetic order, a distortion shifts atoms by up to 0.08 Å, which is averaged out in the structure that is given."]}, "run_times": {"this_property": ["Choice of a supercell: 2 s on 16 vCPUs (AMD EPYC).", "r²SCAN single point (16 atoms, 600 k-points, spin-polarised): 3.6 min on 16 vCPUs (AMD EPYC).", "r²SCAN single point, 7 runs (spin-polarised): from 1.9 min (16 atoms, 600 k-points) to 8.1 min (48 atoms, 200 k-points) on 16 vCPUs (AMD EPYC), summing to 34 min.", "r²SCAN relaxation in a fixed cell, 13 runs (48 atoms, 3×3×3 k-mesh, spin-polarised): from 53 s (5 steps) to 3.1 min (8 steps) on 16 vCPUs (AMD EPYC), summing to 25 min.", "Together these used 17 vCPU-hours.", "Its runs, timed or not, include those on the perfect crystal, but not any shared ones behind its elements' energies and its competing phases."]}}